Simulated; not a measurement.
{"formula": "Cs2OsO4", "space_group": "Cmcm", "property": "effective masses", "method": {"name": "r²SCAN+rVV10 without spin–orbit coupling or phonons, as the bare bands' conductivity masses, averaged over each edge's carriers at 300 K", "program": "The DFT code and BoltzTraP2 26.3.1"}, "notes": ["A carrier's mass is the harmonic mean over directions.", "The distance to the next band is the least at one k-point, among the states within 0.1 eV of the edge.", "Spin–orbit coupling on its heavy atoms can change the masses markedly.", "The moments are held in their order, which a real crystal may have lost at 300 K. Another order, even of nearly the same energy, can halve or double a heavy mass.", "Values are capped at 50 mₑ. A heavier mass is only rough, and the interpolation's noise can make it far too light.", "Coordinates of k are in the reciprocal axes of the conventional cell.", "The remaining notes are on the crystal's structure and ground state.", "Without a U, the gap in r²SCAN+rVV10 of a compound with moments on an open d shell can be several times too narrow.", "The magnetic orders were compared without spin–orbit coupling, which is strong on Os, and can change which is lowest.", "r²SCAN+rVV10 can choose the wrong magnetic order, or give one to a crystal that really has none."], "caution": "Some of these results are doubtful; see the notes after them.", "structure": {"cell": {"a": 6.704, "b": 11.252, "c": 8.872}, "sites": [["Cs", "4a", 0, 0, 0], ["Cs", "4c", 0, 0.3093, 0.25], ["Os", "4c", 0, 0.6495, 0.25], ["O", "8f", 0, 0.2589, 0.586], ["O", "8g", 0.2119, 0.5507, 0.25]], "relaxed_in": "r²SCAN+rVV10", "starting_structure": "a calculated one, made by putting other elements into a structure from the Materials Project or the Crystallography Open Database and relaxing it with the learned potential PET-OMat"}, "values": {"electron_mass_mₑ": 11, "electron_masses_by_direction_mₑ": {"along a": 5.7, "along c": 16, "along b": 38}, "electron_density_of_states_mass_mₑ": 9.1, "effective_density_of_conduction_states_at_300_K_per_cm3": 6.9e+20, "conduction_bottom_at": "Γ", "distance_to_the_next_conduction_band_of_its_spin_eV": 0.0, "hole_mass_mₑ": 12, "hole_masses_by_direction_mₑ": {"along c": 7.0, "along a": 9.7, "along b": "over 50"}, "hole_density_of_states_mass_mₑ": 12, "effective_density_of_valence_states_at_300_K_per_cm3": 1e+21, "valence_top_at": "zone-boundary point k = (0.5, 0.5, 0.5)", "distance_to_the_next_valence_band_of_its_spin_eV": 0.01}, "ground_state": {"method": "r²SCAN+rVV10", "program": "dft", "energy_above_hull_meV_per_atom": 58, "magnetic_order": "antiferromagnetic"}, "notes_on_the_results": {"notes": ["Holes, whose edge lies at the zone-boundary point k = (0.5, 0.5, 0.5): 6.98 mₑ along c, 9.68 along a and 900 along b, with a harmonic mean of 12.1. Their density-of-states mass, with all bands and valleys, is 11.7 mₑ. At the edge's own wavevector, the next band of its spin lies 0.10 eV lower. Among the states within 0.1 eV of the edge, that vertical distance falls to about 0.01 eV.", "The gap of these bands, 1.35 eV, is well under HSE06's, 2.54, so their edges may be other states than the real ones, or have other shapes.", "A check of the slopes at some points suggests that the interpolation makes the electrons about 8% too heavy.", "The remaining notes are on the crystal's structure and ground state.", "Another structure of this formula, one from our own calculations in space group Pnma, lies 55 meV per atom below the crystal."], "on_the_method": {"known_error": "We have no test on magnets or on bands as narrow as its electrons' and holes', whose masses depend strongly on the functional, and whose real carriers often hop as small polarons."}}, "run_times": {"this_property": ["r²SCAN+rVV10 single point with band energies, 4 runs (14 atoms, 144 k-points, spin-polarised): from 28 s (bands at 177 k-points) to 1.9 min (bands at 320 k-points) on 16 vCPUs, summing to 4.3 min.", "BoltzTraP2, band interpolation and Boltzmann transport (14 atoms, 8 bands, 173 irreducible k-points): 4 s on 4 vCPUs (Intel Xeon).", "Together these used 69 vCPU-minutes."]}}